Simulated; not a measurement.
{"formula": "MoSe2", "space_group": "P6_3/mmc", "property": "point defect", "of": {"defect": "Nb on Mo's site"}, "method": {"name": "DD-RSH-CAM supercell at one k-point, with the atoms held where r²SCAN+rVV10 left them after a search in PBEsol, and corrected for its size", "program": "VASP 6.6.1, with our DFT code for the band gap and the permittivities, and pydefect 0.10.1 for the correction", "known_error": "Four deep acceptors' levels were 0.4 to 1.2 eV deeper than measured."}, "notes": ["Charges from +1 to −1 were calculated, in a supercell of 54 atoms whose images lie 9.9 Å apart. There, at one mean-value k-point, away from Γ, VASP relaxed nine defect structures with PBEsol, and then, with r²SCAN+rVV10, the best at each charge that the defect held. A relaxation stops, often at its first step in the second functional, once it is predicted to gain under 4 meV more in the first or 8 meV in the second, and that gain is counted. One that runs out of steps may have up to 50 meV left. The size correction (after Kumagai and Oba) uses a static permittivity of 6.5 to 16.3 by axis.", "VASP then ran DD-RSH-CAM on three of the defect's structures and on the perfect cell, with the atoms held. Those are the states that were stable in r²SCAN or might become so, and the hybrid hasn't tested any other charge. The valence-band top is the perfect cell's highest level, moved by r²SCAN's step from its k-point to the true top, and the gap of 1.4 eV is DD-RSH-CAM's by our DFT code. DD-RSH-CAM's share of exact exchange falls from 100% at short range to 8% at long range, which is the inverse of the crystal's electronic permittivity, and is half way between at 0.4 Å. Where a band edge is made of d levels whose shell isn't full, DD-RSH-CAM's gap can be far too wide: by 1 to 3 eV in the monoxides from MnO to NiO (Liu et al., 2020, J. Phys.: Condens. Matter 32, 015502). In our tests it is 0.7 eV too wide in TiO₂, whose shell is empty, and in LiCoO₂, whose cobalt has no moment, it is 6.5 eV where HSE06 gives 4.2.", "Where Nb has a partly filled d or f shell, its levels are less sure, since its structures and spins are r²SCAN's, and a hybrid too can misplace such a shell.", "Only the nearest neighbours are listed, so longer bonds may be left out.", "The remaining notes are on the crystal's structure and ground state.", "A real form can lie above another if it is made at high pressure or temperature. DFT can also misrank two forms, as r²SCAN puts rutile above anatase, and hcp Co above bcc."], "caution": "Some of these results are doubtful; see the notes after them.", "values": {"host_band_gap_eV": 1.45, "stable_charges": [0, -1], "further_charges_may_be_stable": true, "transition_levels": [{"charges": "0/-1", "above_valence_band_eV": null, "below_conduction_band_eV": null}]}, "structure": {"cell": {"a": 3.309, "c": 13.224}, "sites": [["Mo", "2b", 0, 0, 0.25], ["Se", "4f", "1/3", "2/3", 0.1248]], "relaxed_in": "r²SCAN+rVV10", "starting_structure": "a calculated one from the Materials Project"}, "ground_state": {"method": "r²SCAN+rVV10", "program": "our DFT code", "energy_above_hull_meV_per_atom": 6, "magnetic_order": "none"}, "notes_on_the_results": {"notes": ["The perfect crystal gains by a distortion that a defect or a carrier set off in another calculation, so it is probably unstable at 0 K, and these numbers are for the undistorted form.", "A carrier is widely spread in the hybrid. In so small a cell its exchange with itself and the size correction then make its level too deep, so that isn't settled. In our tests such acceptors came out 0.15 to 0.35 eV deeper than measured.", "A charge of +1 isn't counted, since its last carriers are probably the band's own, which only so small a cell holds near the defect.", "As the Fermi level rises through the gap, the defect's charge seems to go from +1 to 0, then −1. (+1/0) isn't settled, and came out 0.02 eV above the valence-band top and 1.43 eV below the conduction-band bottom. (0/−1) isn't settled, and came out 0.30 eV above the valence-band top and 1.14 eV below the conduction-band bottom.", "Counting from the valence-band top, the study from r²SCAN+rVV10's energies, in HSE06's gap of 1.5 eV, has (0/−1) shallow, about 0.09 eV from the valence-band top by a hydrogen-like model.", "At a charge of +1, it has 6 Se at 2.57 Å, where Mo had 6 Se at 2.53 Å. At a charge of 0, with one unpaired electron and 73% of the atoms' spin on six Mo and one Nb, it has 6 Se at 2.57 Å, where Mo had 6 Se at 2.53 Å. At a charge of −1, it has 6 Se at 2.57 Å, where Mo had 6 Se at 2.53 Å.", "At a charge of +1 and 0 a carrier has a wide orbital, which in so small a cell gains up to 0.14 eV too much by exchange with itself, so it may be bound that much less.", "The remaining notes are on the crystal's structure and ground state.", "The crystal lies 6 meV per atom above another structure of this formula, one from the Materials Project in space group R3m.", "At its size, the gap in r²SCAN+rVV10 is typically 20 to 40% too narrow, by our tests, and can be under half the real one."]}, "run_times": {"this_property": ["Our DFT code, r²SCAN DFPT permittivity and Born charges with their ground state (6 atoms, 128 k-points, 128-point k-mesh for the density and further k-points of its own for the field's response): 27 s on 4 vCPUs (Intel Xeon 6975P-C).", "Our DFT code, RPA@r²SCAN dielectric matrix at one q-point with its ground state (6 atoms, 9 k-points, 1,126 empty bands, 150 eV screening cutoff): 11 s on 16 vCPUs (Intel Xeon).", "Our DFT code, DD-RSH-CAM single point (6 atoms, 128 k-points): 19 s on 16 vCPUs (AMD EPYC).", "Our DFT code, DD-RSH-CAM's screened stand-in single point with band energies (6 atoms, 128 k-points, bands at 3 k-points): 21 s on 16 vCPUs (AMD EPYC).", "Our DFT code, r²SCAN single point, 2 runs (6 atoms): 4 s (98 k-points) and 5 s (363 k-points) on 4 vCPUs (Intel Xeon).", "Our DFT code, r²SCAN single point with band energies, 4 runs (6 atoms): from 3 s (98 k-points, bands at 22 k-points) to 7 s (98 k-points, bands at 70 k-points) on 4 vCPUs, summing to 19 s.", "Our DFT code, HSE06 single point with band energies (6 atoms, 128 k-points, bands at 3 k-points): 32 s on 16 vCPUs (AMD EPYC).", "Our DFT code, r²SCAN DFPT Γ-point phonons, permittivity and Born charges with their ground state (6 atoms, 128 k-points, 128-point k-mesh for the density and further k-points of its own for the field's response): 53 s on 4 vCPUs (AMD EPYC).", "pydefect, finite-size charge corrections, 11 runs: 2 s each on 4 vCPUs (AMD EPYC), summing to 22 s.", "Its runs, timed or not, include those on the perfect crystal, and the semilocal search for the defect's structures."]}}